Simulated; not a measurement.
{"formula": "CsRbP3", "space_group": "Fmmm", "property": "band gap", "method": {"name": "HSE06, without phonons or spin–orbit coupling, but for the values that name the coupling", "program": "dft", "known_error": "In our tests on 150 semiconductors to which it gave 1 to 4 eV, HSE06 missed the measured gap by 0.3 eV on average, and was up to about 1 eV too narrow in ionic ones."}, "notes": ["Coordinates of k are in the reciprocal axes of the conventional cell."], "structure": {"cell": {"a": 8.844, "b": 9.797, "c": 15.369}, "sites": [["Cs", "8f", 0.25, 0.25, 0.25], ["Rb", "8h", 0, 0.224, 0], ["P", "8i", 0, 0, 0.3598], ["P", "16n", 0.2108, 0, 0.4299]], "relaxed_in": "r²SCAN+rVV10", "starting_structure": "a calculated one, made by putting other elements into a structure from the Materials Project or the Crystallography Open Database and relaxing it with the learned potential PET-OMat"}, "values": {"band_gap_eV": 1.33, "gap_type": "indirect", "valence_top_at": "zone-boundary point k = (0, 1, 0)", "conduction_bottom_at": "zone-boundary point k = (1, 0, 0)", "least_direct_gap_eV": 1.39, "least_direct_gap_at": "zone-boundary point k = (0, 1, 0)", "band_gap_with_spin_orbit_eV": 1.34}, "ground_state": {"method": "r²SCAN+rVV10", "program": "dft", "energy_above_hull_meV_per_atom": 2, "band_gap_eV": 0.98, "magnetic_order": "none"}, "notes_on_the_results": {"notes": ["The gap with spin–orbit coupling is HSE06's, plus the 0.01 eV that the coupling adds to the gap in r²SCAN on this structure."]}, "run_times": {"this_property": ["HSE06 single point with band energies (10 atoms, 45 k-points, bands at 6 k-points): 16 s on 16 vCPUs (AMD EPYC).", "r²SCAN single point, 2 runs (10 atoms): 8 s (32 k-points) and 13 s (128 k-points) on 4 vCPUs (Intel Xeon).", "r²SCAN single point with band energies, 3 runs (10 atoms, 32 k-points): from 12 s (bands at 17 k-points) to 17 s (bands at 64 k-points) on 4 vCPUs, summing to 42 s.", "r²SCAN+SOC single point with band energies (10 atoms, 32 k-points, with a search for the band edges over many further k-points): 13 s on 16 vCPUs (AMD EPYC).", "Together these used 12 vCPU-minutes.", "Of these, the runs added for a study of the band edges with spin–orbit coupling (methods run: r²SCAN, r²SCAN+SOC) used 7.7 vCPU-minutes.", "A calculation may also rest on runs that weren't added for it."]}}